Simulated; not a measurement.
{"formula": "Pb2V2O5(SeO3)2", "space_group": "P-1", "property": "spin–orbit splittings at the band edges", "method": {"name": "r²SCAN with spin–orbit coupling", "program": "dft", "known_error": "In our tests on 11 semiconductors with no atom heavier than tellurium, r²SCAN's split-off energies were typically 5% under the measured ones (in Carrier and Wei, arXiv:cond-mat/0403409), while its gaps are usually too narrow, and its spin splittings have had only one test against measurement (Sakano et al., arXiv:1205.3005)."}, "notes": ["The bands, and so the gap, were made self-consistent with spin–orbit coupling, with no atom moved.", "The crystal has an inversion, which with time reversal keeps every level twofold, so no band's spins are split.", "Coordinates of k are in the reciprocal axes of the conventional cell.", "The remaining notes are on the crystal's structure and ground state.", "In our tests on thirteen oxides of pentavalent V, the gap in r²SCAN was from 13% narrower than the measured one to 30% wider, and more often wider."], "values": {"r²SCAN_gap_without_the_coupling_eV": 2.65, "r²SCAN_gap_with_the_coupling_eV": 2.63, "valence_top_at": "near k = (0.33, 0.08, −0.42)", "conduction_bottom_at": "near k = (−0.38, 0.38, 0.33)", "valence_spin_splitting_meV": 0, "valence_spin_splitting_coefficient_α_eV_Å": 0, "conduction_spin_splitting_meV": 0, "conduction_spin_splitting_coefficient_α_eV_Å": 0}, "measured": ["Measured on Pb2V2Se2O11 (triclinic): band gap 2.39 eV."], "structure": {"cell": {"a": 6.864, "b": 7.191, "c": 9.865, "alpha": 96.62, "beta": 93.55, "gamma": 95.54}, "sites": [["Pb", "2i", 0.1308, 0.4494, 0.2516], ["Pb", "2i", 0.1761, 0.1435, 0.8937], ["V", "2i", 0.333, 0.9433, 0.2474], ["V", "2i", 0.3403, 0.8387, 0.5507], ["Se", "2i", 0.3347, 0.661, 0.9525], ["Se", "2i", 0.3407, 0.4032, 0.5993], ["O", "2i", 0.119, 0.75, 0.9224], ["O", "2i", 0.1204, 0.7327, 0.532], ["O", "2i", 0.1345, 0.7827, 0.2253], ["O", "2i", 0.23, 0.3945, 0.7458], ["O", "2i", 0.2575, 0.1216, 0.1764], ["O", "2i", 0.2659, 0.471, 0.0364], ["O", "2i", 0.3328, 0.0226, 0.4328], ["O", "2i", 0.3666, 0.9745, 0.7078], ["O", "2i", 0.4472, 0.7008, 0.3709], ["O", "2i", 0.4512, 0.819, 0.0893], ["O", "2i", 0.4609, 0.6306, 0.6261]], "relaxed_in": "r²SCAN", "starting_structure": "a measured one from the Crystallography Open Database"}, "ground_state": {"method": "r²SCAN", "program": "dft", "energy_above_hull_meV_per_atom": 0, "magnetic_order": "none"}, "notes_on_the_results": {"notes": ["Without the coupling, neither edge is a threefold level that lies clear of the other bands, so no split-off energy is given."]}, "run_times": {"this_property": ["r²SCAN+SOC single point with band energies (34 atoms, 24 k-points, with a search for the band edges over many further k-points): 43 s on 16 vCPUs (AMD EPYC)."]}}